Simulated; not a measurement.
{"formula": "PtC10N2H10Cl2", "space_group": "P-1", "property": "orbital make-up of the electronic states", "method": {"name": "r²SCAN+rVV10, with Löwdin's projections of the states", "program": "our DFT code", "known_error": "In our tests on 61 crystals, our DFT code and VASP agreed within 0.05 eV on a centre and 1 point on a share nine times in ten, but another choice of orbitals often changes a share by 10 to 60% of itself, and typically moves a centre by 0.1 eV, or by 0.3 for an early metal's d and 0.7 for a metal's p."}, "notes": ["Our DFT code projects the states on free atoms' orbitals, made orthogonal by Löwdin's method, and our own script averages over energy, so counts and shares are approximate.", "A shell's centre is the mean energy of the middle 80% of its filled states, over all its element's atoms, and its marks are the means around their 10% and 90% points. Its count includes its share of the bonds, so a formally empty shell has one too.", "Energies are from the valence-band top, and states are counted down to −12 eV. A shell may have gaps between its marks, so its centre is a mean and needn't be a level. Weight in a distant band can pull a mark far out, and the centre too.", "The shares of the highest filled and the lowest empty state are means over any states that are degenerate with them. Those within 0.3 eV can differ, since a flatter band nearby can outweigh that state.", "The rest of the states lies in shells that aren't named, such as most elements' outer s, or in no orbital, as between the atoms. Most metals' empty p shells aren't projected on, so their neighbours' counts and shares take in part of that weight.", "These states are calculated without spin–orbit coupling, which would split Pt 5d.", "The remaining notes are on the crystal's structure and ground state.", "In a crystal of molecules, the gap in r²SCAN+rVV10 was typically 35 to 45% narrower than by G₀W₀ in our tests.", "With spin–orbit coupling a gap in r²SCAN+rVV10 is usually too narrow, so it needn't be nearer the real one than the gap without."], "caution": "Some of these results are doubtful; see the notes after them.", "values": {"filled_shells": {"N 2p": {"electrons_per_atom": 3.5, "centre_eV": -5.97, "lower_mark_eV": -10.9, "upper_mark_eV": -2.5}, "H 1s": {"electrons_per_atom": 0.7, "centre_eV": -6.41, "lower_mark_eV": -10.7, "upper_mark_eV": -3.8}, "Pt 5d": {"electrons_per_atom": 8.5, "centre_eV": -1.64, "lower_mark_eV": -5.3, "upper_mark_eV": -0.1}, "C 2p": {"electrons_per_atom": 2.9, "centre_eV": -5.42, "lower_mark_eV": -10.4, "upper_mark_eV": -1.8}, "Cl 3p": {"electrons_per_atom": 5.5, "centre_eV": -2.19, "lower_mark_eV": -4.3, "upper_mark_eV": -0.3}}, "shares_within_0.3_eV_of_the_valence_band_top_percent": {"Pt 5d": 55, "Cl 3p": 42, "C 2p": 1, "the rest": 1}, "shares_within_0.3_eV_of_the_conduction_band_bottom_percent": {"C 2p": 69, "N 2p": 23, "Cl 3p": 1, "Pt 5d": 1, "the rest": 6}, "shares_of_the_highest_filled_state_percent": {"Pt 5d": 55, "Cl 3p": 43, "C 2p": 1, "the rest": 1}, "shares_of_the_lowest_empty_state_percent": {"C 2p": 69, "N 2p": 24, "Cl 3p": 1, "the rest": 6}}, "structure": {"cell": {"a": 5.429, "b": 6.758, "c": 7.6, "alpha": 80.54, "beta": 85.25, "gamma": 90.87}, "sites": [["N", "2i", 0.2397, 0.8594, 0.8495], ["H", "2i", 0.0413, 0.9263, 0.6293], ["H", "2i", 0.2313, 0.3874, 0.1209], ["H", "2i", 0.2882, 0.3914, 0.4444], ["H", "2i", 0.3345, 0.7671, 0.4294], ["H", "2i", 0.458, 0.7778, 0.0586], ["Pt", "1a", 0, 0, 0], ["C", "2i", 0.2056, 0.855, 0.6767], ["C", "2i", 0.3706, 0.766, 0.5677], ["C", "2i", 0.3886, 0.3192, 0.1829], ["C", "2i", 0.422, 0.3226, 0.3613], ["C", "2i", 0.4391, 0.7727, 0.9189], ["Cl", "2i", 0.0564, 0.2887, 0.7894]], "relaxed_in": "r²SCAN+rVV10", "starting_structure": "a measured one from the Crystallography Open Database"}, "ground_state": {"method": "r²SCAN+rVV10", "program": "our DFT code", "energy_above_hull_meV_per_atom": 236, "magnetic_order": "none"}, "notes_on_the_results": {"notes": ["What a shell has below the lowest energy that is counted, as in the 2s bands of N, O and F, is left out, so its count can be short. That limit may run through a band here, so the marks and centres of N 2p, H 1s and C 2p may depend on it."]}, "run_times": {"this_property": ["Our DFT code, r²SCAN+rVV10 single point with density of states (25 atoms, 80 k-points, 720-point k-mesh for the density of states): 44 s on 16 vCPUs (AMD EPYC)."]}}